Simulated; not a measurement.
{"formula": "NiMnCr2O6", "space_group": "R3", "property": "dielectric response", "method": {"name": "r²SCAN+U (U = 2.4 eV on Ni, 1.7 eV on Mn and 1 eV on Cr) finite displacements for the vibrations and the Born charges, by forces and Berry phases, and HSE06 perturbation theory for the electronic permittivity, at 0 K, in its magnetic order", "program": "dft", "known_error": "In our tests of this method on magnetic insulators in which HSE06 gave a value, most of them with a U, the electronic permittivity was typically 5% from the measured one (12 crystals, whose mean errors reached 10%), and the static one typically 7% (15, many measured at room temperature, whose mean errors reached 21%)."}, "notes": ["Perturbation theory here doesn't take r²SCAN with spin, so the electronic permittivity is HSE06's, on the same structure.", "The indices and the reflectance, at normal incidence, hold well below the gap and above the vibrations, and the polarisability is by Clausius and Mossotti's relation. A single permittivity is a mean over directions, and the single index and the reflectance follow from the mean electronic permittivity. The principal indices are listed lowest first, and the birefringence is their spread.", "Tensors have x along a and y in the plane of a and b, and a Born tensor is that of the atom at its site's listed position, with a row for each direction of the field. An element's sites are numbered in the structure's order.", "The listed frequencies are harmonic, at Γ and transverse, with each degenerate set given once. Stability away from Γ wasn't calculated.", "The static permittivity is for a cell that keeps its shape, so it leaves out any part from a piezoelectric strain.", "The remaining notes are on the crystal's structure and ground state.", "In our tests on oxides, the gap in r²SCAN with a U missed measured ones by 0.5 eV on average, and was about as often too wide as too narrow.", "r²SCAN+U can choose the wrong magnetic order, or give one to a crystal that really has none."], "values": {"static_permittivity": 11.5, "electronic_permittivity": 6.14, "ionic_permittivity": 5.32, "refractive_index": 2.48, "principal_refractive_indices": [2.467, 2.467, 2.497], "birefringence": 0.03, "reflectance_below_the_gap": 0.18, "electronic_polarisability_Å3_per_formula_unit": 14.5, "static_permittivity_tensor": [[10.7, 0, 0], [0, 10.7, 0], [0, 0, 12.9]], "electronic_permittivity_tensor": [[6.09, 0, 0], [0, 6.09, 0], [0, 0, 6.24]], "born_charges_e": [{"site": "Ni", "mean": 2.13, "tensor": [[2.02, 0.5, 0], [-0.5, 2.02, 0], [0, 0, 2.35]]}, {"site": "Mn", "mean": 3.98, "tensor": [[4.03, -0.16, 0], [0.16, 4.03, 0], [0, 0, 3.88]]}, {"site": "Cr1", "mean": 3.1, "tensor": [[2.63, 0.06, 0], [-0.06, 2.63, 0], [0, 0, 4.04]]}, {"site": "Cr2", "mean": 3.04, "tensor": [[3.39, -0.25, 0], [0.25, 3.39, 0], [0, 0, 2.33]]}, {"site": "O1", "mean": -1.98, "tensor": [[-1.37, 0.25, -0.43], [0.37, -2.45, -0.2], [-0.58, -0.42, -2.13]]}, {"site": "O2", "mean": -2.1, "tensor": [[-2.23, 0.3, 0.02], [0.27, -2.0, 0.96], [-0.05, 1.12, -2.07]]}], "infrared_active_frequencies_cm-1": [212, 251, 293, 309, 344, 377, 402, 420, 438, 453, 499, 524, 535, 541, 579, 610, 625, 656], "permittivity_that_each_adds": [0.01, 0.16, 0.19, 0.05, 0.02, 0.58, 0.05, 0.18, 0.06, 0.09, 0.13, 1.13, 2.39, 0.04, 0.22, 0.02, 0.0, 0.0], "other_optical_frequencies_cm-1": [], "highest_polar_longitudinal_frequency_cm-1": 703}, "structure": {"cell": {"a": 4.967, "c": 13.511}, "sites": [["Ni", "3a", 0, 0, 0], ["Mn", "3a", 0, 0, 0.4914], ["Cr", "3a", 0, 0, 0.2943], ["Cr", "3a", 0, 0, 0.7985], ["O", "9b", 0.0098, 0.2988, 0.3969], ["O", "9b", 0.0235, 0.6753, 0.5582]], "relaxed_in": "r²SCAN+U (U = 2.4 eV on Ni, 1.7 eV on Mn and 1 eV on Cr)", "starting_structure": "a calculated one from the Alexandria database"}, "ground_state": {"method": "r²SCAN+U", "program": "dft", "energy_above_hull_meV_per_atom": 9, "magnetic_order": "ferrimagnetic"}, "notes_on_the_results": {"notes": ["Of the 5.32 that the ions add to the mean permittivity, 2.39 comes from the vibration at 535 cm⁻¹ (kinetic energy 75% O, 12% Mn and 12% Cr), 1.13 from that at 524 cm⁻¹ (63% O, 19% Mn and 18% Cr) and 0.58 from that at 377 cm⁻¹ (62% O and 35% Cr). The lowest vibration that adds 0.1 or more is at 251 cm⁻¹ (73% Ni and 13% Cr), and adds 0.16. The polar vibrations' mean frequency, weighted by what each adds and taken over inverse squares, is 457 cm⁻¹.", "The lowest optical vibration's kinetic energy is 60% Ni, 23% Cr and 12% Mn, and the highest one's 100% O.", "For comparison, the crystal was relaxed again and calculated wholly in PBEsol, with a U of 2.8 eV on Cr, 3.9 eV on Mn and 6.2 eV on Ni. Its volume there is 0.1% smaller. Its gap on the k-mesh is then 1.37 eV. That gives a mean electronic permittivity of 8.11 and a static one of 12.8, with the lowest vibration at 209 cm⁻¹. That relaxation, and any run in PBEsol with phonons or Berry phases, count in this record's times, but not in its values."]}, "run_times": {"this_property": ["r²SCAN+U finite-difference Γ-point phonons with their ground state (10 atoms, 196 k-points, spin-polarised): 3.7 min on 16 vCPUs (Intel Xeon).", "r²SCAN+U single point with Berry-phase polarisation (10 atoms, 6×6×6 k-mesh, spin-polarised): 30 s on 4 vCPUs (Intel Xeon).", "r²SCAN+U single point with Berry-phase polarisation, 20 runs (10 atoms, 6×6×6 k-mesh, spin-polarised): 12 to 34 s each on 16 vCPUs, summing to 7.7 min.", "HSE06 single point (10 atoms, 4×4×4 k-mesh, spin-polarised): 12 s on 16 vCPUs (AMD EPYC).", "HSE06 DFPT permittivity and Born charges with their ground state (10 atoms, 4×4×4 k-mesh, further k-points of its own for the field's response, spin-polarised): 2.2 min on 16 vCPUs (Intel Xeon).", "PBEsol+U single point, 2 runs (10 atoms, spin-polarised): 8 s (98 k-points) and 24 s (432 k-points) on 4 vCPUs (AMD EPYC).", "PBEsol+U relaxation (10 atoms, 98 k-points, spin-polarised, 6 steps): 15 s on 4 vCPUs (AMD EPYC).", "PBEsol+U single point with band energies (10 atoms, 432 k-points, bands at 115 k-points, spin-polarised): 13 s on 16 vCPUs (AMD EPYC).", "PBEsol+U single point with band energies (10 atoms, 432 k-points, bands at 37 k-points, spin-polarised): 26 s on 4 vCPUs (AMD EPYC).", "PBEsol+U DFPT Γ-point phonons, permittivity and Born charges with their ground state (10 atoms, 245 k-points, further k-points of its own for the field's response, spin-polarised): 44 s on 16 vCPUs (AMD EPYC).", "Together these used 4.1 vCPU-hours."]}}